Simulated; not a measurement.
{"formula": "Th(HSO4)2(SO4)", "space_group": "P-1", "property": "orbital make-up of the electronic states", "method": {"name": "r²SCAN, with Löwdin's projections of the states", "program": "our DFT code", "known_error": "In our tests on 61 crystals, our DFT code and VASP agreed within 0.05 eV on a centre and 1 point on a share nine times in ten, but another choice of orbitals often changes a share by 10 to 60% of itself, and typically moves a centre by 0.1 eV, or by 0.3 for an early metal's d and 0.7 for a metal's p."}, "notes": ["Our DFT code projects the states on free atoms' orbitals, made orthogonal by Löwdin's method, and our own script averages over energy, so counts and shares are approximate.", "A shell's centre is the mean energy of the middle 80% of its filled states, over all its element's atoms, and its marks are the means around their 10% and 90% points. Its count includes its share of the bonds, so a formally empty shell has one too.", "Energies are from the valence-band top, and states are counted down to −12 eV. A shell may have gaps between its marks, so its centre is a mean and needn't be a level. Weight in a distant band can pull a mark far out, and the centre too.", "The shares of the highest filled and the lowest empty state are means over any states that are degenerate with them. Those within 0.3 eV can differ, since a flatter band nearby can outweigh that state.", "In reality the 5f states of Th are much changed by spin–orbit coupling and by correlation, which are left out, so their figures are only a rough guide.", "The rest of the states lies in shells that aren't named, such as most elements' outer s, or in no orbital, as between the atoms. Most metals' empty p shells aren't projected on, so their neighbours' counts and shares take in part of that weight.", "The d shell of Th is wide enough to take in part of the neighbours' states, so its weight in the filled states can be too high.", "The f shell of Th is empty in the free atom, so its count is mixed in from other states, and its weight in the filled states depends much on the projection.", "r²SCAN puts the empty f levels of Th too low, so their share of the lowest empty states can be too high.", "These states are calculated without spin–orbit coupling, which would split Th 5f and Th 6d.", "The remaining notes are on the crystal's structure and ground state.", "The gap in r²SCAN is typically 20 to 30% too narrow, by our tests.", "With spin–orbit coupling a gap in r²SCAN is usually too narrow, so it needn't be nearer the real one than the gap without."], "caution": "Some of these results are doubtful; see the notes after them.", "values": {"filled_shells": {"Th 6d": {"electrons_per_atom": 1.4, "centre_eV": -5.25, "lower_mark_eV": -8.8, "upper_mark_eV": -1.5}, "Th 5f": {"electrons_per_atom": 0.5, "centre_eV": -3.19, "lower_mark_eV": -7.4, "upper_mark_eV": -0.6}, "H 1s": {"electrons_per_atom": 0.4, "centre_eV": -8.44, "lower_mark_eV": -10.2, "upper_mark_eV": -4.1}, "S 3p": {"electrons_per_atom": 1.2, "centre_eV": -6.34, "lower_mark_eV": -8.3, "upper_mark_eV": -3.6}, "O 2p": {"electrons_per_atom": 4.8, "centre_eV": -3.04, "lower_mark_eV": -7.3, "upper_mark_eV": -0.5}}, "shares_within_0.3_eV_of_the_valence_band_top_percent": {"O 2p": 98, "Th 5f": 1, "the rest": 1}, "shares_within_0.3_eV_of_the_conduction_band_bottom_percent": {"Th 5f": 92, "Th 6d": 3, "O 2p": 2, "S 3p": 1, "the rest": 2}, "shares_of_the_highest_filled_state_percent": {"O 2p": 98, "the rest": 1}, "shares_of_the_lowest_empty_state_percent": {"Th 5f": 94, "O 2p": 2, "Th 6d": 1, "S 3p": 1, "the rest": 2}}, "structure": {"cell": {"a": 5.785, "b": 9.04, "c": 9.58, "alpha": 65.08, "beta": 87.75, "gamma": 88.82}, "sites": [["Th", "2i", 0.2461, 0.3244, 0.3239], ["H", "2i", 0.1313, 0.7747, 0.0935], ["H", "2i", 0.4503, 0.1785, 0.7717], ["S", "2i", 0.2501, 0.398, 0.6881], ["S", "2i", 0.2546, 0.6951, 0.925], ["S", "2i", 0.2632, 0.8765, 0.4084], ["O", "2i", 0.0168, 0.4292, 0.7357], ["O", "2i", 0.0593, 0.7109, 0.8282], ["O", "2i", 0.0722, 0.7675, 0.4995], ["O", "2i", 0.1974, 0.0448, 0.379], ["O", "2i", 0.2205, 0.8207, 0.9958], ["O", "2i", 0.286, 0.2155, 0.7887], ["O", "2i", 0.2698, 0.5329, 0.049], ["O", "2i", 0.2691, 0.4294, 0.5261], ["O", "2i", 0.3054, 0.8594, 0.2646], ["O", "2i", 0.4242, 0.4888, 0.7267], ["O", "2i", 0.4682, 0.7499, 0.8328], ["O", "2i", 0.4748, 0.8301, 0.5003]], "relaxed_in": "r²SCAN", "starting_structure": "a calculated one from the Materials Project"}, "ground_state": {"method": "r²SCAN", "program": "our DFT code", "energy_above_hull_meV_per_atom": 0, "magnetic_order": "none"}, "notes_on_the_results": {"notes": ["What a shell has below the lowest energy that is counted, as in the 2s bands of N, O and F, is left out, so its count can be short. That limit may run through a band here, so the marks and centres of H 1s may depend on it."]}, "run_times": {"this_property": ["Our DFT code, r²SCAN single point with density of states (36 atoms, 45 k-points, 490-point k-mesh for the density of states): 97 s on 16 vCPUs (AMD EPYC)."]}}